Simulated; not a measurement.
{"formula": "Sc13Co2", "space_group": "P-1", "property": "Bader charges", "method": {"name": "r²SCAN, with Bader's analysis of the density", "program": "our DFT code", "known_error": "In our tests on over 100 crystals, our DFT code's and VASP's mean charges of an element differed by 0.01 e in the median, and by about 0.3 e at most, in perchlorates, where our DFT code's match a calculation with all the electrons."}, "notes": ["Sites are numbered by element in the order of the structure's list, and are given only where an element's atoms differ by 0.05 e or more.", "A Bader charge is not an oxidation state: in a salt it's usually smaller, and in an alloy it also counts how the atoms share the space.", "Our own script averages the atoms' charges, and gives any maximum of the density on a bond between two like atoms of a non-metal or metalloid to those atoms.", "Electrons between the atoms, as in an electride, count as an atom's unless the density has a maximum there.", "The remaining notes are on the crystal's structure and ground state.", "r²SCAN puts the magnetic metals Cr, Fe and Co too low in energy beside many of their compounds, so one that has been made can seem unstable, most of all where that element is among its competing phases.", "r²SCAN can give a metal moments that are too large, or that the real one lacks, and can choose the wrong order."], "values": {"mean_charges_e": {"Sc": 0.62, "Co": -3.47}, "charges_of_unlike_sites_e": {"Sc1": 1.08, "Sc2": 0.75, "Sc3": 0.64, "Sc4": 0.07, "Sc5": 0.72, "Sc6": 0.71, "Sc7": 0.58}, "mean_basin_volumes_Å3": {"Sc": 20.1, "Co": 36.9}, "electrons_outside_the_atoms_per_formula_unit": 1.09}, "structure": {"cell": {"a": 5.783, "b": 7.466, "c": 8.873, "alpha": 65.12, "beta": 88.86, "gamma": 82.34}, "sites": [["Sc", "1a", 0, 0, 0], ["Sc", "2i", 0.055, 0.5178, 0.3161], ["Sc", "2i", 0.17, 0.0655, 0.6095], ["Sc", "2i", 0.2292, 0.6167, 0.939], ["Sc", "2i", 0.3088, 0.1568, 0.2278], ["Sc", "2i", 0.4118, 0.6725, 0.5596], ["Sc", "2i", 0.4411, 0.2309, 0.8517], ["Co", "2i", 0.1977, 0.8284, 0.2845]], "relaxed_in": "r²SCAN", "starting_structure": "a calculated one from the Alexandria database"}, "ground_state": {"method": "r²SCAN", "program": "our DFT code", "energy_above_hull_meV_per_atom": 71, "magnetic_order": "antiferromagnetic"}, "notes_on_the_results": {"notes": ["The density has maxima away from the nuclei, whose 1.09 electrons per formula unit belong to no atom.", "The basins leave out 3% of the cell, where the density is under 0.001 electrons per bohr³ or belongs to no atom."]}, "run_times": {"this_property": ["Our DFT code, r²SCAN single point with Bader charges (30 atoms, 144 k-points, spin-polarised): 13 min on 16 vCPUs (Intel Xeon)."]}}